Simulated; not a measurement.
{"formula": "RbPr2CuS4", "space_group": "Cmcm", "property": "band gap", "method": {"name": "HSE06, without phonons or spin–orbit coupling", "program": "our DFT code", "known_error": "In our tests on 80 compounds of Cu or Ag, HSE06 missed the measured gap by 0.35 eV on average, and was usually too narrow."}, "notes": ["Real 4f levels can lie within the gap, and absorb light below it.", "Coordinates of k are in the reciprocal axes of the conventional cell.", "The remaining notes are on the crystal's structure and ground state.", "Pr is calculated as trivalent, with its 4f electrons held in the core, so their moment and levels are left out. Its PAW file is pslibrary's, regenerated with an added f projector that was set by agreement with VASP."], "structure": {"cell": {"a": 4.095, "b": 14.116, "c": 14.052}, "sites": [["Rb", "4c", 0, 0.1049, 0.25], ["Pr", "8f", 0, 0.3652, 0.061], ["Cu", "4c", 0, 0.8351, 0.25], ["S", "4a", 0, 0, 0], ["S", "4c", 0, 0.4246, 0.25], ["S", "8f", 0, 0.2618, 0.6153]], "relaxed_in": "r²SCAN+rVV10", "starting_structure": "a calculated one, made by putting other elements into a structure from the Materials Project or the Crystallography Open Database and relaxing it with the learned potential PET-OMat"}, "values": {"band_gap_eV": 1.77, "gap_type": "indirect", "valence_top_at": "Γ", "conduction_bottom_at": "zone-boundary point k = (0, 1, 0)", "least_direct_gap_eV": 1.82, "least_direct_gap_at": "zone-boundary point k = (0, 1, 0)"}, "ground_state": {"method": "r²SCAN+rVV10", "program": "our DFT code", "energy_above_hull_meV_per_atom": 0, "band_gap_eV": 1.0, "magnetic_order_without_4f_moments": "none"}, "run_times": {"this_property": ["Our DFT code, HSE06 single point with band energies (16 atoms, 40 k-points, bands at 2 k-points): 3.9 min on 32 vCPUs (Intel Xeon)."]}}